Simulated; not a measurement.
{"formula": "CaPd4Bi2", "space_group": "P4_2/mnm", "property": "optical response and colour of a metal", "method": {"name": "r²SCAN", "program": "dft", "known_error": "In our tests on 21 metals, its reflectance near 633 nm missed the measured one by 4 percentage points in the median, but by 19 to 28 in copper, TiN and AuAl₂, and in an earlier test by 38 in VN."}, "notes": ["The spectrum is that of independent particles, without local fields or spin–orbit coupling. The free electrons' damping isn't calculated, but taken as 0.1 eV. The transitions between bands are smeared by 0.1 eV, and their lifetimes, which would smooth peaks and dips, are left out.", "A reflectance is a flat surface's at normal incidence, and the colour is that of its mirror reflection in daylight. They and ε are means over polarisations. The film is free-standing and has that mean ε, and the sunlight is AM1.5G. The sphere is far smaller than the wavelength, and a value for a range is a mean over photon energy.", "The lowest plasmon is taken as the first energy at which ε₁ rises through zero with an ε₂ under 2, or under 5 if that zero is sharp. The strongest peak of energy loss can lie far higher. Over 8 eV ε₁ often grazes zero, so the plasmon can be many eV wide, and another zero could have counted. Its energy hasn't been tested against measurement."], "structure": {"cell": {"a": 8.146, "c": 4.38}, "sites": [["Ca", "2a", 0, 0, 0], ["Pd", "8i", 0.1399, 0.598, 0], ["Bi", "4f", 0.2863, 0.2863, 0]], "relaxed_in": "r²SCAN", "starting_structure": "a calculated one from the Alexandria database"}, "values": {"unscreened_plasma_energy_of_free_electrons_eV": 3.32, "least_unscreened_plasma_energy_over_polarisations_eV": 2.69, "polarisation_of_plasmon_and_onset": "along c", "lowest_plasmon_eV": 11.5, "interband_onset_eV": null, "reflectance_percent": {"450 nm": 49, "550 nm": 57, "633 nm": 64, "650 nm": 64}, "permittivity_at_633_nm": {"ε1": -9.4, "ε2": 18}, "interband_ε2": {"0.5 eV": 79, "0.75 eV": 62, "1 eV": 45, "1.25 eV": 31, "1.5 eV": 22, "2 eV": 16, "3 eV": 8.2, "5 eV": 5.0}, "plasmonic_quality_−ε1/ε2_at_633_nm": 0.53, "colour_CIELAB": {"L*": 81, "a*": 3, "b*": 9, "C*": 9}, "sunlight_absorbed_by_an_opaque_piece_percent": 38, "daylight_through_a_10_nm_film_percent": 32, "width_of_hyperbolic_range_eV": 0.0, "absorption_of_a_small_sphere_in_water_um2_per_um3": {"400 to 700 nm": 24, "700 to 1350 nm": 4.5}, "mean_interband_ε2_from_800_to_2500_nm": 46}, "ground_state": {"method": "r²SCAN", "program": "dft", "energy_above_hull_meV_per_atom": 45, "magnetic_order": "none"}, "notes_on_the_results": {"notes": ["The free electrons' plasma energy is 3.32 eV (2.7 across c and 4.3 along c). The plasmon is given for light polarised along c, where the crystal conducts best. That polarisation's ε₁ first rises through zero at 3.96 eV, but with an ε₂ of 7.1 that is too damped to count as a plasmon. The lowest zero that is sharp, or has little loss, is the plasmon at 11.50 eV.", "Up to 8 eV, the mean ε₂ of the transitions between bands has a local peak of 79 at 0.5 eV. For light polarised along c, the ε₂ of the transitions between bands is already over 1 at 0.3 eV, the lowest energy that is looked at, so no onset is given. A clear window, in which it stays under 1 just above the plasmon, is looked for only where the plasmon lies under 5 eV.", "At 633 nm, depending on the polarisation, it reflects 65% across c and 62% along c, a contrast of 3 points.", "The absorption of a small sphere of it in water has no strong, clear peak between 0.5 and 5 eV, but rises to 71 μm² per μm³ by 5 eV. The sphere's plasmon needs ε₁ near −3.5 and a small ε₂.", "From 5.50 eV to 6.67 eV, ε₁ is negative for one polarisation and positive for another, and that is the widest of several such stretches. But to count as hyperbolic it has to be larger in size than ε₂ in both, and no such range is 0.05 eV wide. Within that stretch it comes nearest at 5.73 eV, where ε is 0.51 + 4.9i across c and −0.58 + 5.5i along c."]}, "run_times": {"this_property": ["r²SCAN single point with independent-particle optics (14 atoms, 216 k-points, 247 bands, k·p interpolation between the k-points): 7.3 min on 4 vCPUs (Intel Xeon)."]}}